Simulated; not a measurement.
{"formula": "RhSbO4", "space_group": "Pnc2", "property": "band gap", "method": {"name": "HSE06, without phonons or spin–orbit coupling, but for the values that name the coupling", "program": "dft", "known_error": "In our tests on 13 compounds of Ru, Rh or Os without moments, to which it gave under 2.3 eV, HSE06's gap was always wider than the measured one, by 0.35 eV on average."}, "notes": ["HSE06's band edges were sought on its k-mesh, at points where the ground state's bands lie at or near their edges, and where its own levels pointed to a narrower gap. So a place that symmetry doesn't fix is usually taken from those bands, and is only rough.", "The change that spin–orbit coupling makes to the gap is from HSE06 made self-consistent with it.", "Coordinates of k are in the reciprocal axes of the conventional cell."], "caution": "The crystal's structure or ground state is in some doubt; see the notes after the results.", "structure": {"cell": {"a": 5.131, "b": 4.571, "c": 5.627}, "sites": [["Rh", "2a", 0, 0, 0], ["Sb", "2b", 0.5, 0, 0.3068], ["O", "4c", 0.1824, 0.2358, 0.2519], ["O", "4c", 0.3333, 0.7335, 0.5382]], "relaxed_in": "r²SCAN", "starting_structure": "a calculated one from the Alexandria database"}, "values": {"band_gap_eV": 2.45, "gap_type": "indirect, but nearly direct", "valence_top_at": "near k = (0.23, 0, 0)", "conduction_bottom_at": "Γ", "least_direct_gap_eV": 2.48, "least_direct_gap_at": "Γ", "band_gap_with_spin_orbit_eV": 2.44, "gap_type_with_spin_orbit": "indirect", "least_direct_gap_with_spin_orbit_eV": 2.48}, "ground_state": {"method": "r²SCAN", "program": "dft", "energy_above_hull_meV_per_atom": 20, "band_gap_eV": 1.03, "band_gap_with_spin_orbit_eV": 1.01, "magnetic_order": "none"}, "notes_on_the_results": {"notes": ["At their nearest, the two edges' k-points lie 0.28 Å⁻¹ apart.", "The remaining notes are on the crystal's structure and ground state.", "The crystal lies 20 meV per atom above another structure of this formula, one from the Materials Project in space group I4_1md."]}, "run_times": {"this_property": ["HSE06 single point with band energies, 2 runs (12 atoms): 11 s (36 k-points, bands at 2 k-points) and 28 s (108 k-points, bands at 6 k-points) on 16 vCPUs (AMD EPYC).", "HSE06+SOC single point with band energies (12 atoms, 36 k-points, bands at 2 k-points): 91 s on 16 vCPUs (AMD EPYC).", "Together these used 35 vCPU-minutes."]}}